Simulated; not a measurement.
{"series": "Binding of L, with a charge of −4, to give Sn(II) with 1 × L, at a net charge of −2", "what_changes": "the ligand L", "about": "These values are gathered from the members' own records, and the series may have further members that aren't given here. A pair of members is compared in the methods that have both. The methods disagree on it if two put it in opposite orders, each by more than any stated margin, and it's otherwise too close to tell if one is within that margin. Signs are counted likewise. A percentage is null where the mean size is within the margin. Agreement between methods doesn't show that they're right.", "quantities": [{"quantity": "log₁₀ K of binding, with 12 outer waters", "methods_and_checks": ["Single points in def2-TZVPD and SMD water, with any CCSD(T) in a local approximation (DLPNO) and near its basis limit, on B3LYP-D4's structures and vibrations of the lowest forms that a learned potential proposed, at 25 °C. Any CCSD(T) has ωB97M-V's outer waters. All methods share their arrangements, which scatter by about 6 kJ/mol a solute, so small differences between members may be chance. Against 553 binding constants that were measured, or follow from measured constants, ωB97M-V's values with 12 outer waters were 2.5 powers of ten off on average (50% of their mean size), with a mean error of +1.8. The other methods' average misses were: PBE0-D3(BJ) 3.3, r²SCAN-D4 2.9, CCSD(T) 2.5 (on 131). Between like-charged cases that differ only in the ion or the ligand, the 2741 changes were off by 67% of their measured mean size, and 92% of the 1754 of a power of ten or more had the right sign. Within one oxidation state, the 2708 changes were off by 67% of their measured mean size, and 92% of the 1736 of a power of ten or more had the right sign. The check of ωB97M-V, whose marks were 2 powers of ten, 50% and 85%, was missed."], "members": [{"member": "1-hydroxyethane-1,1-diphosphonate, as C₂H₄O₇P₂⁴⁻", "note": "[Sn(H₂O)₅]²⁺ + C₂H₄O₇P₂⁴⁻ ⇌ [Sn(C₂H₄O₇P₂)(H₂O)₂]²⁻ + 3 H₂O.", "ωB97M-V": 22.9, "PBE0-D3(BJ)": 23.6, "r²SCAN-D4": 22.4}, {"member": "ethylenediaminetetraacetate, as C₁₀H₁₂N₂O₈⁴⁻", "note": "[Sn(H₂O)₅]²⁺ + C₁₀H₁₂N₂O₈⁴⁻ ⇌ [Sn(C₁₀H₁₂N₂O₈)]²⁻ + 5 H₂O.", "ωB97M-V": 31.9, "PBE0-D3(BJ)": 34.1, "r²SCAN-D4": 33.8}], "agreement": {"margin": 0.5, "all methods": {"on_each_member's_sign": {"agree": 2, "disagree": 0}, "on_each_pair's_order": {"agree": 1, "disagree": 0}}, "PBE0-D3(BJ) against ωB97M-V": {"on_each_member's_sign": {"agree": 2, "disagree": 0}, "on_each_pair's_order": {"agree": 1, "disagree": 0}, "mean_difference": 1.45, "mean_absolute_difference_as_percent_of_the_mean_size": 5.3, "mean_absolute_difference_in_changes_between_members_as_percent_of_their_mean_size": 16.7}, "r²SCAN-D4 against ωB97M-V": {"on_each_member's_sign": {"agree": 2, "disagree": 0}, "on_each_pair's_order": {"agree": 1, "disagree": 0}, "mean_difference": 0.7, "mean_absolute_difference_as_percent_of_the_mean_size": 4.4, "mean_absolute_difference_in_changes_between_members_as_percent_of_their_mean_size": 26.7}}}, {"quantity": "log₁₀ K of binding, with no outer waters", "methods_and_checks": ["Single points in def2-TZVPD and SMD water, with any CCSD(T) in a local approximation (DLPNO) and near its basis limit, on B3LYP-D4's structures and vibrations of the lowest forms that a learned potential proposed, at 25 °C. Each species' form was chosen by ωB97M-V, allowing for outer waters, and so needn't be its lowest without them, or in another method. Against 553 binding constants that were measured, or follow from measured constants, ωB97M-V's values with no outer waters were 9.3 powers of ten off on average (185% of their mean size), with a mean error of +9.3. The other methods' average misses were: PBE0-D3(BJ) 10.0, r²SCAN-D4 10.1, LC-ωPBE-D3(BJ) 10.4, CCSD(T) 9.1 (on 188). Between like-charged cases that differ only in the ion or the ligand, the 2741 changes were off by 121% of their measured mean size, and 93% of the 1754 of a power of ten or more had the right sign. Within one oxidation state, the 2708 changes were off by 120% of their measured mean size, and 93% of the 1736 of a power of ten or more had the right sign. The check of ωB97M-V, whose marks were 2 powers of ten, 50% and 85%, was missed."], "members": [{"member": "1-hydroxyethane-1,1-diphosphonate, as C₂H₄O₇P₂⁴⁻", "note": "[Sn(H₂O)₅]²⁺ + C₂H₄O₇P₂⁴⁻ ⇌ [Sn(C₂H₄O₇P₂)(H₂O)₂]²⁻ + 3 H₂O.", "ωB97M-V": 40.5, "PBE0-D3(BJ)": 42.6, "r²SCAN-D4": 41.8, "LC-ωPBE-D3(BJ)": 43.1}, {"member": "ethylenediaminetetraacetate, as C₁₀H₁₂N₂O₈⁴⁻", "note": "[Sn(H₂O)₅]²⁺ + C₁₀H₁₂N₂O₈⁴⁻ ⇌ [Sn(C₁₀H₁₂N₂O₈)]²⁻ + 5 H₂O.", "ωB97M-V": 46.3, "PBE0-D3(BJ)": 46.8, "r²SCAN-D4": 46.6, "LC-ωPBE-D3(BJ)": 49.2}], "agreement": {"margin": 0.5, "all methods": {"on_each_member's_sign": {"agree": 2, "disagree": 0}, "on_each_pair's_order": {"agree": 1, "disagree": 0}}, "PBE0-D3(BJ) against ωB97M-V": {"on_each_member's_sign": {"agree": 2, "disagree": 0}, "on_each_pair's_order": {"agree": 1, "disagree": 0}, "mean_difference": 1.3, "mean_absolute_difference_as_percent_of_the_mean_size": 3.0, "mean_absolute_difference_in_changes_between_members_as_percent_of_their_mean_size": 27.6}, "r²SCAN-D4 against ωB97M-V": {"on_each_member's_sign": {"agree": 2, "disagree": 0}, "on_each_pair's_order": {"agree": 1, "disagree": 0}, "mean_difference": 0.8, "mean_absolute_difference_as_percent_of_the_mean_size": 1.8, "mean_absolute_difference_in_changes_between_members_as_percent_of_their_mean_size": 17.2}, "LC-ωPBE-D3(BJ) against ωB97M-V": {"on_each_member's_sign": {"agree": 2, "disagree": 0}, "on_each_pair's_order": {"agree": 1, "disagree": 0}, "mean_difference": 2.75, "mean_absolute_difference_as_percent_of_the_mean_size": 6.3, "mean_absolute_difference_in_changes_between_members_as_percent_of_their_mean_size": 5.2}}}, {"quantity": "the product's shortest bond from the centre to that ligand, in Å", "methods_and_checks": ["B3LYP-D4 in C-PCM water, with no outer waters. Each species' form was chosen by ωB97M-V, allowing for outer waters, and so needn't be its lowest without them, or in another method."], "members": [{"member": "1-hydroxyethane-1,1-diphosphonate, as C₂H₄O₇P₂⁴⁻", "note": "In [Sn(C₂H₄O₇P₂)(H₂O)₂]²⁻.", "B3LYP-D4": 2.135}, {"member": "ethylenediaminetetraacetate, as C₁₀H₁₂N₂O₈⁴⁻", "note": "In [Sn(C₁₀H₁₂N₂O₈)]²⁻.", "B3LYP-D4": 2.434}]}]}